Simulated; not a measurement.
{"formula": "Sn2WO5", "space_group": "P2_1/c", "property": "lattice thermal conductivity", "of": {"temperature_K": 600}, "method": {"name": "the phonons' Boltzmann equation with three-phonon, four-phonon and isotope scattering, and wave-like tunnelling between branches, on forces from r²SCAN+rVV10", "program": "The DFT code, phono3py 4.13 and FourPhonon 1.3, with our own scripts for the force constants", "known_error": "In our test of r²SCAN near 300 K on 7 crystals with such strongly damped phonons, it was typically a factor of 1.4 from the measured value, and mostly too low."}, "notes": ["The crystal is taken as perfectly ordered, and any mixing of its elements on one kind of site, as in a solid solution, would usually lower the conductivity, and greatly if their masses differ widely.", "The conductivity is a mean over directions, for the perfect lattice as it is at 0 K, whether or not that survives to this temperature.", "The force constants were fitted to the forces in 70 randomly displaced supercells, with Born charges found by perturbation theory with r²SCAN.", "The strongest bonds set the cubic forces' share, which says little of a loosely held atom.", "The carriers' medians are weighted by the heat that each mode carries, and that of the free path needn't be the product of the other two. These medians follow whichever modes still carry the heat, so more scattering can raise them.", "The carriers' speed along a direction is only its part that way, and the figures that name no direction are of the mean.", "Branches are counted from the lowest at each wavevector.", "The phonons' mesh has 75 wavevectors, and a listed mode's share of the heat is that of all its equivalent wavevectors together. The modes nearest Γ also stand for the longer waves that the mesh misses, so their shares, and those of the lowest frequencies, depend on the mesh. The four-phonon rates are sampled at random, so the lifetime and share of a mode that is scattered mostly that way can be far off.", "Tunnelling between branches is in the conductivity, and is left out of the shares of the heat and of the medians.", "An element's sites are numbered in the order in which the structure lists them.", "Wavevectors q are in the reciprocal axes of the conventional cell.", "The values leave out spin–orbit coupling.", "The remaining notes are on the crystal's structure and ground state.", "The gap in r²SCAN+rVV10 is typically 20 to 30% too narrow, by our tests."], "caution": "Some of these results are doubtful; see the notes after them.", "values": {"conductivity_W_per_m_K": 0.86, "conductivity_by_axis_W_per_m_K": {"a": 0.96, "b": 0.5, "c": 1.2}, "principal_conductivities_W_per_m_K": [0.5, 0.91, 1.2], "isotopically_pure_conductivity_W_per_m_K": 0.86, "conductivity_in_100_nm_grains_W_per_m_K": 0.81, "conductivity_by_axis_within_one_100_nm_grain_W_per_m_K": {"a": 0.93, "b": 0.47, "c": 1.1}, "frequency_below_which_heat_is_carried_in_100_nm_grains_cm-1": {"50%": 33, "90%": 338}, "percent_of_heat_by_the_lowest_three_branches_in_100_nm_grains": 43, "lattice_thermal_diffusivity_mm2_per_s": 0.36, "isochoric_heat_capacity_MJ_per_m3_K": 2.36, "heat_carriers": {"median_free_path_nm": 7.5, "median_speed_km_per_s": 1.7, "median_lifetime_ps": 4.5, "percent_of_heat_capacity_that_carries_half_the_heat": 0.64}, "heat_carriers_along_the_best_direction": {"median_speed_km_per_s": 1.6, "median_lifetime_ps": 5.3, "percent_of_heat_capacity_that_carries_half_the_heat": 0.34}, "heat_carriers_along_the_worst_direction": {"median_speed_km_per_s": 1.3, "median_lifetime_ps": 5.5, "percent_of_heat_capacity_that_carries_half_the_heat": 0.12}, "frequency_below_which_heat_is_carried_cm-1": {"50%": 30, "90%": 299}, "percent_of_heat_by_frequency_cm-1": {"0 to 50": 73, "50 to 100": 11, "100 to 150": 2, "150 to 200": 2, "200 to 250": 1, "250 to 300": 1, "300 to 350": 1, "350 to 400": 1, "400 to 450": 2, "over 450": 5}, "percent_of_heat_by_branch": {"1": 17, "2": 26, "3": 4, "4": 15, "5": 7, "6": 2, "7 to 192": 28}, "modes_that_carry_the_most_heat": [{"branch": 2, "at": "q = (1/5, 0, −1/5)", "equivalent_wavevectors": 2, "frequency_cm-1": 20, "speed_km_per_s": 2.2, "lifetime_ps": 16, "percent_of_heat": 4.3}, {"branch": 4, "at": "q = (0, 0, 1/5)", "equivalent_wavevectors": 2, "frequency_cm-1": 25, "speed_km_per_s": 3.1, "lifetime_ps": 10, "percent_of_heat": 4.0}, {"branch": 2, "at": "q = (0, 0, 1/5)", "equivalent_wavevectors": 2, "frequency_cm-1": 13, "speed_km_per_s": 1.8, "lifetime_ps": 28, "percent_of_heat": 3.8}, {"branch": 1, "at": "q = (0, 0, 1/5)", "equivalent_wavevectors": 2, "frequency_cm-1": 12, "speed_km_per_s": 1.8, "lifetime_ps": 28, "percent_of_heat": 3.7}, {"branch": 2, "at": "q = (0, 1/3, 0)", "equivalent_wavevectors": 2, "frequency_cm-1": 13, "speed_km_per_s": 1.5, "lifetime_ps": 28, "percent_of_heat": 3.5}, {"branch": 2, "at": "q = (1/5, 0, 0)", "equivalent_wavevectors": 2, "frequency_cm-1": 18, "speed_km_per_s": 1.8, "lifetime_ps": 17, "percent_of_heat": 3.1}, {"branch": 4, "at": "q = (0, 1/3, 1/5)", "equivalent_wavevectors": 4, "frequency_cm-1": 30, "speed_km_per_s": 2.4, "lifetime_ps": 5.5, "percent_of_heat": 2.9}, {"branch": 4, "at": "q = (1/5, 0, 0)", "equivalent_wavevectors": 2, "frequency_cm-1": 33, "speed_km_per_s": 3.2, "lifetime_ps": 4.6, "percent_of_heat": 2.5}], "heat_capacity_weighted_anharmonic_linewidth_percent_of_frequency": 8.0, "cubic_forces_at_classical_thermal_displacements_percent_of_harmonic": 21, "four_phonon_percent_of_heat_carrying_phonons_scattering": 19, "tunnelling_percent_of_conductivity": 55}, "structure": {"cell": {"a": 7.943, "b": 13.651, "c": 10.61, "beta": 114.41}, "sites": [["Sn", "4e", 0.059, 0.1501, 0.1083], ["Sn", "4e", 0.1931, 0.0982, 0.7984], ["Sn", "4e", 0.2601, 0.6476, 0.041], ["Sn", "4e", 0.4036, 0.6019, 0.7297], ["W", "4e", 0.2243, 0.168, 0.4626], ["W", "4e", 0.4317, 0.6736, 0.3954], ["O", "4e", 0.0161, 0.2157, 0.4862], ["O", "4e", 0.1479, 0.0587, 0.3755], ["O", "4e", 0.1756, 0.2372, 0.2921], ["O", "4e", 0.2212, 0.7193, 0.4167], ["O", "4e", 0.3082, 0.1134, 0.6507], ["O", "4e", 0.3119, 0.1809, 0.0617], ["O", "4e", 0.3516, 0.5633, 0.3046], ["O", "4e", 0.3741, 0.7419, 0.2206], ["O", "4e", 0.4825, 0.119, 0.9201], ["O", "4e", 0.4856, 0.1773, 0.5161]], "relaxed_in": "r²SCAN+rVV10", "starting_structure": "a calculated one from the Materials Project"}, "ground_state": {"method": "r²SCAN+rVV10", "program": "dft", "energy_above_hull_meV_per_atom": 29, "magnetic_order": "none"}, "notes_on_the_results": {"notes": ["The direction of the lowest principal value lies along b.", "The conductivity would be 12% higher without four-phonon scattering, and unchanged in the relaxation-time approximation.", "Our own correction for the longest sound waves, which phono3py's mesh samples poorly, gives 8% of the conductivity.", "The grains' walls are taken to scatter every phonon. The conductivity in grains includes 0.48 W/(m K) of tunnelling, which was calculated again with the walls' scattering added to the modes' widths. The values by axis within one grain include tunnelling.", "Tunnelling isn't calculated again for the mean values without four-phonon scattering and with one isotope of each element, but is held at 0.48 W/(m K).", "By the fitted force constants, the lowest optical mode at Γ is 17 cm⁻¹, moving the atoms mostly along a, with 48% of its kinetic energy on Sn (14% on Sn1 and 13% on Sn3), 36% on W (19% on W1 and 17% on W2) and 16% on O; and the lowest mode of the waves that double the cell, at q = (0, 1/2, 0), is 10 cm⁻¹, moving the atoms mostly along a, with 48% of its kinetic energy on Sn (12% on Sn1 and 12% on Sn3), 36% on W (19% on W1 and 18% on W2) and 16% on O. Under 40 cm⁻¹ the fit can be off by tens of cm⁻¹, and can hide a weak instability. A mode can be low because its atoms are heavy, so these shares needn't show which atom is held most loosely.", "At 600 K its phonons are strongly damped. Heat then also shifts their frequencies, which is left out, and can change the value by a third or more.", "A separate calculation of its harmonic spectrum, by frozen waves, found no imaginary mode at its own wavevectors."]}, "run_times": {"this_property": ["Drawing of randomly displaced supercells: 12 s on 4 vCPUs (AMD EPYC).", "r²SCAN+rVV10 single point, 74 runs: from 19 s (192 atoms, 1 k-point) to 3.6 min (320 atoms, 2 k-points) on 16 vCPUs, summing to 1.9 h.", "r²SCAN DFPT permittivity and Born charges with their ground state (64 atoms, 20 k-points, further k-points of its own for the field's response): 7 s on one H100 GPU.", "phono3py and FourPhonon, phonon Boltzmann transport with three-phonon scattering and randomly sampled four-phonon processes, after a fit of force constants to given forces (64 atoms, 75 three-phonon q-points): 30 min on 32 vCPUs (AMD EPYC).", "Together these used 47 vCPU-hours and 7 s of an H100."]}}